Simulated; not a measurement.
{"formula": "InCr2F6", "space_group": "C2", "property": "magnetocrystalline anisotropy and orbital moments", "method": {"name": "r²SCAN with spin–orbit coupling, in the projected form, by second variation, without the spins' canting", "program": "dft", "known_error": "Our tests hardly cover such a crystal, and so don't give its error. r²SCAN has no unique form for spins that can tilt. On 60 random magnets with small cells, in the DFT code but with older PAW data and coarser k-meshes, the spin–orbit part in its multicollinear form, which we trust less, differed from the projected form's by a median of 21%, and had the other sign for 6."}, "notes": ["These values belong to the calculated collinear order, which may well not be the real one, and another order would have others.", "The anisotropy is for 0 K, and includes the dipolar energy. We haven't tested the orbital moments against measurements.", "The remaining notes are on the crystal's structure and ground state.", "In our tests on five chlorides and bromides, the gap in r²SCAN with a U was up to 1.5 eV too narrow. We have tested no fluoride, whose gap may be several eV too narrow.", "r²SCAN+U can choose the wrong magnetic order, or give one to a crystal that really has none."], "caution": "Some of these results are doubtful; see the notes after them.", "values": {"anisotropy_constant_MJ_per_m3": 0.5, "anisotropy_energy_meV_per_magnetic_atom": 0.23, "easy_axis": "[1 0 −0.78]", "hard_axis": "b", "direction_is_clear_of_the_known_error": null, "orbital_moments_μB": {"spins along [1 0 −0.78]": {"Cr1": -0.025, "Cr2": -0.034}, "spins along [0.85 0 1]": {"Cr1": -0.025, "Cr2": -0.011}}}, "structure": {"cell": {"a": 5.642, "b": 9.044, "c": 5.865, "beta": 91.29}, "sites": [["In", "2a", 0, 0, 0], ["Cr", "2b", 0, 0.3257, 0.5], ["Cr", "2b", 0, 0.662, 0.5], ["F", "4c", 0.1227, 0.49, 0.6835], ["F", "4c", 0.1374, 0.1841, 0.6997], ["F", "4c", 0.2029, 0.815, 0.6568]], "relaxed_in": "r²SCAN+U (U = 1 eV on Cr)", "starting_structure": "a calculated one from the Alexandria database"}, "ground_state": {"method": "r²SCAN+U", "program": "dft", "energy_above_hull_meV_per_atom": 87, "magnetic_order": "antiferromagnetic", "kind_of_order_is_decided_in_this_method": false}, "notes_on_the_results": {"notes": ["In the calculated order, spins are opposed in all of the Cr1–Cr2 pairs at 3.04 Å and in none at 3.19 Å. An element's sites are numbered as they come in the structure. The real crystal's pattern can be another.", "These values may be far off, even in sign, since it is an insulator whose Cr has 4 of one spin's d orbitals, and none of the other's, over 80% full.", "Spin–orbit coupling is added to the collinear state by second variation. In r²SCAN the spin moments within atomic spheres are Cr1 ±2.39, Cr2 ±3.13, F2 ±0.04 μB. This calculation leaves out the U, so its moments and gap differ from the ground state's. Without spin–orbit coupling, and on a rough k-mesh, the gap is about 1.2 eV.", "The easiest direction comes out as [1 0 −0.78]. Spins along [0.85 0 1] cost 0.232 meV per magnetic atom more, and along b, the hardest, 0.281. The barrier between the first two is K = 0.50 MJ/m³. In our tests on insulators semilocal functionals have missed by as much as this K, so which direction is easiest is in some doubt.", "In meV per magnetic atom, the energy along [0.85 0 1] less that along [1 0 −0.78] is made of +0.222 from spin–orbit coupling in second variation and +0.010 from the dipolar fields between the atoms (without a sample's shape). Half the change in each element's spin–orbit energy is In +0.000, Cr +0.231, F −0.008. That splits what two elements cause together equally between them, and would add up to the first part if second order were exact.", "Orbital moments are means over a site's atoms, projected on orthogonalised (Löwdin) atomic orbitals, in second variation, and positive where parallel to the atom's spin.", "The dipolar part is summed over the spin density of the run without spin–orbit coupling. It leaves out each atom's field on itself, taking an atom to be all the points that lie nearest to it. With touching spheres as the atoms, it would be +0.021 meV per magnetic atom, in place of +0.010.", "In its projected form, r²SCAN sees the spin density only along the direction that is being tested, so a tilt of the spins away from that direction has no exchange field. Symmetry lets the spins cant when they lie along some of these directions. The projected form leaves out the energy of that canting, which can exceed the whole anisotropy, and reverse its sign. Second variation in the multicollinear form, which includes canting but can also give an ion a false anisotropy, above all one of spin ½, would make the whole energy along [0.85 0 1] less that along [1 0 −0.78] +0.199 meV per magnetic atom, in place of +0.232.", "The finest k-mesh has 288 points, with a smearing of 0.05 eV. The directions are compared by their free energies at that smearing. The PAW data and the cutoff, of 627 eV, are the defaults of the DFT code.", "The remaining notes are on the crystal's structure and ground state.", "The magnetic order is undecided, since the lowest states are too close to rank with confidence.", "The gap depends on the order: in r²SCAN+U and on the same k-points, another state, with a net moment of 7.0 μB per formula unit, has a gap that is 0.12 eV narrower."]}, "run_times": {"this_property": ["r²SCAN single point (18 atoms, 36 k-points, spin-polarised): 50 s on 4 vCPUs (Intel Xeon).", "NumPy and SciPy, dipolar sum over the spin density: 17 s on 4 vCPUs (Intel Xeon).", "r²SCAN single point with force-theorem magnetic anisotropy, continued from the converged state, 2 runs (18 atoms, 36 k-points, 288-point k-mesh for the non-self-consistent bands, spin-polarised): 9.1 to 11 min each on 4 vCPUs (Intel Xeon).", "Together these used 86 vCPU-minutes."]}}